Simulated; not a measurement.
{"pair": "Na–Sc", "atomic_numbers": [11, 21], "series": ["Short-range repulsion between Na and another atom", "Short-range repulsion between Sc and another atom"], "about": "The energy of two neutral atoms as they're pushed together, over that of the separate atoms in the same method. It sets how an ion scatters and slows in plasma etching, sputtering and implantation. Each value is that of the lowest electronic state found with the nuclei at rest. A real collision can be too fast to stay in that state, and can eject electrons, and in a solid the neighbours change the last few eV.", "method": "All-electron calculations in PySCF, spin-unrestricted, with scalar relativity (spin-free X2C), Gaussian nuclei, density fitting and no spin–orbit coupling. The basis is Dyall's uncontracted all-electron triple-zeta one, to which we added even-tempered diffuse functions, and d and f functions in its gaps. It has no counterpoise correction. Of the functionals, r²SCAN is the main one, and only ωB97M-V has a term for dispersion.", "search": "At each distance r²SCAN searched the spins and the numbers of filled σ, π, δ and φ orbitals, in the like double-zeta basis, with real orbitals and the symmetry C2v. It moved one electron at a time, tried the neighbouring distances' configurations and orbitals, and tried opposite spins on the two atoms. The other methods ranked up to twelve of its configurations within 2 eV of its lowest, in that basis. Its own lowest few and each of theirs were then run in the triple-zeta basis, where each method gives its lowest. They all start from r²SCAN's orbitals, so they can miss a state that it puts higher or lacks, as where Hartree–Fock would part the two spins further, or slide into another of the same symmetry. No solution's stability was tested, so one may be a saddle point, and too high. For each free atom, up to eight within 2 eV were run in every method. A d-block atom was also run from every high-spin filling of its s and d orbitals, and of their hybrids. Under about 100 eV, Hartree–Fock then made a like search of its own for the pair, and gives the lower of its two results. MP2 and CCSD(T) weren't run on that search's states.", "correlated_methods": "CCSD(T) is unrestricted MP2 in the triple-zeta basis, plus the difference between CCSD(T) and MP2 in the double-zeta one, without its highest empty orbitals. For the pair it's the lowest over the configurations that are lowest in r²SCAN, ωB97M-V or MP2. A run with an amplitude over 0.6 has broken down, and isn't counted, for the pair or for an atom. CCSD(T) also needs the same Hartree–Fock determinant in both bases. So under 100 eV it isn't given where a jump in the difference between their MP2 correlation energies suggests otherwise, as at about 0.2% of points. MP2 and CCSD(T) correlate all 32 electrons.", "formulas": "ZBL, Kr–C and Molière aren't calculations of this pair. They're the general screened Coulomb formulas that simulators of sputtering and implantation use, with the last two on Firsov's screening length, as in SDTrimSP's manual (Mutzke et al., report IPP 2019-02).", "numerical_checks": "A sample of 89 pairs was searched again, about twice as widely. Atoms with open d shells are the hardest to search, and there is one such atom in 39 of those pairs, and two in 14. Of the sample's 1845 distances, the second search was over 0.05 eV lower at 5 (at worst by 0.08 eV, for Mg–La at 2.2 Å, or 4% of its energy of 2.11 eV), and the first at 4 (at worst by 0.12 eV, for Br–Zr at 2 Å, or 7.1% of its energy of -1.67 eV). At 24 test geometries of 12 pairs, a much finer grid, exact integrals on the same density, and dropping fewer nearly dependent functions each moved r²SCAN's repulsion by at most 0.004 eV, and at most 0.7%.", "lab_check": "This sort of pair hasn't been checked against measurements, which we have only for pairs of noble gases. Pairs of noble gases missed our check against 26 curves of 14 pairs, which were fitted to the scattering of fast beams between 1954 and 1974, and mostly come from one review (Leonas, Sov. Phys. Usp. 15, 266 (1973)). At the middles of those curves, from 0.4 to 78 eV, r²SCAN's closest approach is off by a mean 5.4% (the mark was 5%, the signed mean is +3.7% and the worst 13%), CCSD(T)'s by 5.4% and the ZBL formula's by 9.7%. In its changes between pairs, of a mean 0.61 Å, r²SCAN is off by 21% (the mark was a third), with the right sign in 219 of the 222 over 0.1 Å.", "free_atoms_in_r²SCAN": {"Na": {"spin": 1, "highest_filled_level_eV": -3.11}, "Sc": {"spin": 1, "highest_filled_level_eV": -3.69}}, "energies_eV": [{"distance_Å": 0.125, "r²SCAN": 11453.5, "LDA": 11438.9, "PBE0": 11452.7, "ωB97M-V": 11456.5, "Hartree–Fock": 11465.4, "MP2": 11456.2, "CCSD(T)": 11457.4, "ZBL": 11077.3, "Kr–C": 11385.1, "Molière": 10895.5}, {"distance_Å": 0.15, "r²SCAN": 8350.7, "LDA": 8337.0, "PBE0": 8349.9, "ωB97M-V": 8353.7, "Hartree–Fock": 8361.5, "MP2": 8353.5, "CCSD(T)": 8354.4, "ZBL": 8054.9, "Kr–C": 8306.2, "Molière": 7960.9}, {"distance_Å": 0.2, "r²SCAN": 4809.9, "LDA": 4798.0, "PBE0": 4809.0, "ωB97M-V": 4812.3, "Hartree–Fock": 4818.3, "MP2": 4811.2, "CCSD(T)": 4812.3, "ZBL": 4678.5, "Kr–C": 4881.2, "Molière": 4701.9}, {"distance_Å": 0.25, "r²SCAN": 3007.9, "LDA": 2997.3, "PBE0": 3007.0, "ωB97M-V": 3009.5, "Hartree–Fock": 3015.8, "MP2": 3008.2, "CCSD(T)": 3009.4, "ZBL": 2948.5, "Kr–C": 3125.6, "Molière": 3045.2}, {"distance_Å": 0.3, "r²SCAN": 2022.1, "LDA": 2012.4, "PBE0": 2021.1, "ωB97M-V": 2023.4, "Hartree–Fock": 2029.1, "MP2": 2022.3, "CCSD(T)": 2023.3, "ZBL": 1962.4, "Kr–C": 2116.0, "Molière": 2100.8}, {"distance_Å": 0.35, "r²SCAN": 1442.9, "LDA": 1434.2, "PBE0": 1442.0, "ωB97M-V": 1444.0, "Hartree–Fock": 1449.8, "MP2": 1443.3, "CCSD(T)": 1444.2, "ZBL": 1359.6, "Kr–C": 1489.6, "Molière": 1516.7}, {"distance_Å": 0.4, "r²SCAN": 1056.8, "LDA": 1049.3, "PBE0": 1056.3, "ωB97M-V": 1057.9, "Hartree–Fock": 1064.2, "MP2": 1057.5, "CCSD(T)": 1058.2, "ZBL": 971.9, "Kr–C": 1079.6, "Molière": 1132.4}, {"distance_Å": 0.45, "r²SCAN": 765.0, "LDA": 759.4, "PBE0": 764.7, "ωB97M-V": 766.2, "Hartree–Fock": 770.6, "MP2": 765.4, "CCSD(T)": 766.3, "ZBL": 712.5, "Kr–C": 800.7, "Molière": 867.1}, {"distance_Å": 0.5, "r²SCAN": 557.1, "LDA": 552.3, "PBE0": 556.9, "ωB97M-V": 558.2, "Hartree–Fock": 561.8, "MP2": 557.4, "CCSD(T)": 558.2, "ZBL": 533.4, "Kr–C": 605.1, "Molière": 676.7}, {"distance_Å": 0.6, "r²SCAN": 313.3, "LDA": 309.5, "PBE0": 313.1, "ωB97M-V": 314.0, "Hartree–Fock": 316.8, "MP2": 313.7, "CCSD(T)": 313.8, "ZBL": 314.3, "Kr–C": 361.4, "Molière": 429.6}, {"distance_Å": 0.7, "r²SCAN": 191.0, "LDA": 187.7, "PBE0": 190.8, "ωB97M-V": 191.5, "Hartree–Fock": 194.1, "MP2": 191.5, "CCSD(T)": 191.5, "ZBL": 194.9, "Kr–C": 226.4, "Molière": 283.2}, {"distance_Å": 0.8, "r²SCAN": 125.3, "LDA": 122.4, "PBE0": 125.1, "ωB97M-V": 125.7, "Hartree–Fock": 128.4, "MP2": 126.1, "CCSD(T)": 126.0, "ZBL": 125.6, "Kr–C": 147.2, "Molière": 191.5}, {"distance_Å": 0.9, "r²SCAN": 86.38, "LDA": 83.83, "PBE0": 86.28, "ωB97M-V": 86.76, "Hartree–Fock": 89.68, "MP2": 87.33, "CCSD(T)": 87.16, "ZBL": 83.33, "Kr–C": 98.55, "Molière": 131.8}, {"distance_Å": 1.0, "r²SCAN": 60.04, "LDA": 57.79, "PBE0": 60.08, "ωB97M-V": 60.51, "Hartree–Fock": 63.5, "MP2": 61.09, "CCSD(T)": 60.94, "ZBL": 56.61, "Kr–C": 67.55, "Molière": 91.91}, {"distance_Å": 1.1, "r²SCAN": 41.22, "LDA": 39.27, "PBE0": 41.33, "ωB97M-V": 41.71, "Hartree–Fock": 44.46, "MP2": 42.21, "CCSD(T)": 42.06, "ZBL": 39.22, "Kr–C": 47.18, "Molière": 64.79}, {"distance_Å": 1.2, "r²SCAN": 28.11, "LDA": 26.46, "PBE0": 28.27, "ωB97M-V": 28.6, "Hartree–Fock": 30.88, "MP2": 29.05, "CCSD(T)": 28.85, "ZBL": 27.63, "Kr–C": 33.46, "Molière": 46.06}, {"distance_Å": 1.3, "r²SCAN": 19.14, "LDA": 17.92, "PBE0": 19.37, "ωB97M-V": 19.7, "Hartree–Fock": 21.56, "MP2": 20.15, "CCSD(T)": 19.95, "ZBL": 19.75, "Kr–C": 24.02, "Molière": 32.98}, {"distance_Å": 1.4, "r²SCAN": 13.04, "LDA": 12.02, "PBE0": 13.31, "ωB97M-V": 13.59, "Hartree–Fock": 15.22, "MP2": 13.99, "CCSD(T)": 13.73, "ZBL": 14.31, "Kr–C": 17.41, "Molière": 23.75}, {"distance_Å": 1.5, "r²SCAN": 8.893, "LDA": 7.977, "PBE0": 9.113, "ωB97M-V": 9.351, "Hartree–Fock": 10.95, "MP2": 9.698, "CCSD(T)": 9.48, "ZBL": 10.49, "Kr–C": 12.73, "Molière": 17.2}, {"distance_Å": 1.6, "r²SCAN": 6.106, "LDA": 5.348, "PBE0": 6.354, "ωB97M-V": 6.564, "Hartree–Fock": 8.039, "MP2": 6.961, "CCSD(T)": 6.711, "ZBL": 7.779, "Kr–C": 9.37, "Molière": 12.51}, {"distance_Å": 1.8, "r²SCAN": 2.992, "LDA": 2.458, "PBE0": 3.269, "ωB97M-V": 3.457, "Hartree–Fock": 4.739, "MP2": 3.918, "CCSD(T)": 3.638, "ZBL": 4.411, "Kr–C": 5.157, "Molière": 6.688}, {"distance_Å": 2.0, "r²SCAN": 1.468, "LDA": 1.061, "PBE0": 1.751, "ωB97M-V": 1.948, "Hartree–Fock": 3.041, "MP2": 2.425, "CCSD(T)": 2.142, "ZBL": 2.594, "Kr–C": 2.885, "Molière": 3.622}, {"distance_Å": 2.2, "r²SCAN": 0.628, "LDA": 0.288, "PBE0": 0.907, "ωB97M-V": 1.126, "Hartree–Fock": 2.062, "MP2": 1.606, "CCSD(T)": 1.317, "ZBL": 1.574, "Kr–C": 1.634, "Molière": 1.981}, {"distance_Å": 2.4, "r²SCAN": 0.145, "LDA": -0.156, "PBE0": 0.418, "ωB97M-V": 0.657, "Hartree–Fock": 1.446, "MP2": 1.139, "CCSD(T)": 0.84, "ZBL": 0.981, "Kr–C": 0.934, "Molière": 1.093}, {"distance_Å": 2.6, "r²SCAN": -0.112, "LDA": -0.411, "PBE0": 0.153, "ωB97M-V": 0.322, "Hartree–Fock": 0.922, "MP2": 0.722, "CCSD(T)": 0.545, "ZBL": 0.624, "Kr–C": 0.538, "Molière": 0.607}, {"distance_Å": 2.8, "r²SCAN": -0.251, "LDA": -0.622, "PBE0": -0.093, "ωB97M-V": 0.035, "Hartree–Fock": 0.52, "MP2": 0.378, "CCSD(T)": 0.196, "ZBL": 0.405, "Kr–C": 0.312, "Molière": 0.339}], "closest_approach": {"about": "The turning point of a head-on collision with that energy in the centre-of-mass frame, by interpolating each method's energies.", "values": [{"energy_eV": 1, "distance_Å": {"r²SCAN": 2.097, "LDA": 2.012, "PBE0": 2.172, "ωB97M-V": 2.245, "Hartree–Fock": 2.567, "MP2": 2.464, "CCSD(T)": 2.321, "ZBL": 2.392, "Kr–C": 2.375, "Molière": 2.43}, "formulas'_errors_in_%_of_r²SCAN's_distance": {"ZBL": 14.0, "Kr–C": 13.3, "Molière": 15.9}, "of_the_methods_but_Hartree–Fock": {"spread_in_%_of_r²SCAN's_distance": 21.5, "against_ZBL": "they disagree on the sign"}}, {"energy_eV": 3, "distance_Å": {"r²SCAN": 1.799, "LDA": 1.749, "PBE0": 1.827, "ωB97M-V": 1.848, "Hartree–Fock": 2.007, "MP2": 1.907, "CCSD(T)": 1.87, "ZBL": 1.944, "Kr–C": 1.986, "Molière": 2.062}, "formulas'_errors_in_%_of_r²SCAN's_distance": {"ZBL": 8.0, "Kr–C": 10.4, "Molière": 14.6}, "of_the_methods_but_Hartree–Fock": {"spread_in_%_of_r²SCAN's_distance": 8.8, "against_ZBL": "all stop the atoms closer together"}}, {"energy_eV": 10, "distance_Å": {"r²SCAN": 1.469, "LDA": 1.445, "PBE0": 1.475, "ωB97M-V": 1.482, "Hartree–Fock": 1.528, "MP2": 1.491, "CCSD(T)": 1.485, "ZBL": 1.516, "Kr–C": 1.579, "Molière": 1.671}, "formulas'_errors_in_%_of_r²SCAN's_distance": {"ZBL": 3.2, "Kr–C": 7.4, "Molière": 13.7}, "of_the_methods_but_Hartree–Fock": {"spread_in_%_of_r²SCAN's_distance": 3.2, "against_ZBL": "all stop the atoms closer together"}}, {"energy_eV": 30, "distance_Å": {"r²SCAN": 1.183, "LDA": 1.168, "PBE0": 1.184, "ωB97M-V": 1.187, "Hartree–Fock": 1.208, "MP2": 1.191, "CCSD(T)": 1.19, "ZBL": 1.176, "Kr–C": 1.233, "Molière": 1.329}, "formulas'_errors_in_%_of_r²SCAN's_distance": {"ZBL": -0.6, "Kr–C": 4.2, "Molière": 12.3}, "of_the_methods_but_Hartree–Fock": {"spread_in_%_of_r²SCAN's_distance": 2.0, "against_ZBL": "they disagree on the sign"}}, {"energy_eV": 100, "distance_Å": {"r²SCAN": 0.86, "LDA": 0.853, "PBE0": 0.86, "ωB97M-V": 0.861, "Hartree–Fock": 0.869, "MP2": 0.862, "CCSD(T)": 0.862, "ZBL": 0.855, "Kr–C": 0.896, "Molière": 0.976}, "formulas'_errors_in_%_of_r²SCAN's_distance": {"ZBL": -0.6, "Kr–C": 4.2, "Molière": 13.5}, "of_the_methods_but_Hartree–Fock": {"spread_in_%_of_r²SCAN's_distance": 1.1, "against_ZBL": "they disagree on the sign"}}, {"energy_eV": 300, "distance_Å": {"r²SCAN": 0.608, "LDA": 0.606, "PBE0": 0.608, "ωB97M-V": 0.609, "Hartree–Fock": 0.61, "MP2": 0.608, "CCSD(T)": 0.609, "ZBL": 0.609, "Kr–C": 0.639, "Molière": 0.686}, "formulas'_errors_in_%_of_r²SCAN's_distance": {"ZBL": 0.2, "Kr–C": 5.0, "Molière": 12.8}, "of_the_methods_but_Hartree–Fock": {"spread_in_%_of_r²SCAN's_distance": 0.5, "against_ZBL": "all stop the atoms closer together"}}, {"energy_eV": 1000, "distance_Å": {"r²SCAN": 0.4087, "LDA": 0.4075, "PBE0": 0.4086, "ωB97M-V": 0.4088, "Hartree–Fock": 0.4098, "MP2": 0.4088, "CCSD(T)": 0.4089, "ZBL": 0.3956, "Kr–C": 0.4125, "Molière": 0.4228}, "formulas'_errors_in_%_of_r²SCAN's_distance": {"ZBL": -3.2, "Kr–C": 0.9, "Molière": 3.5}, "of_the_methods_but_Hartree–Fock": {"spread_in_%_of_r²SCAN's_distance": 0.3, "against_ZBL": "all stop the atoms farther apart"}}, {"energy_eV": 3000, "distance_Å": {"r²SCAN": 0.2503, "LDA": 0.2499, "PBE0": 0.2503, "ωB97M-V": 0.2504, "Hartree–Fock": 0.2506, "MP2": 0.2503, "CCSD(T)": 0.2504, "ZBL": 0.248, "Kr–C": 0.255, "Molière": 0.2519}, "formulas'_errors_in_%_of_r²SCAN's_distance": {"ZBL": -0.9, "Kr–C": 1.9, "Molière": 0.6}, "of_the_methods_but_Hartree–Fock": {"spread_in_%_of_r²SCAN's_distance": 0.2, "against_ZBL": "all stop the atoms farther apart"}}]}, "momentum_transfer_cross_section": {"about": "The classical scattering integral of 1 − cos θ over the impact area, at that energy in the centre-of-mass frame, by our own quadrature. A calculated curve counts only where it's positive, so the pair's attraction is left out. The nuclear stopping is the energy that the moving atom loses to one at rest, integrated over the impact area, and so is that area times half its loss in a head-on collision. It's for the elements' mean masses, and leaves out electronic stopping.", "values": [{"energy_eV": 100, "area_Å²": {"r²SCAN": 2.91, "LDA": 2.86, "PBE0": 2.91, "ωB97M-V": 2.92, "MP2": 2.92, "CCSD(T)": 2.92, "ZBL": 2.82, "Kr–C": 3.11, "Molière": 3.68}, "formulas'_errors_in_%_of_r²SCAN's_area": {"ZBL": -3.1, "Kr–C": 6.7, "Molière": 26.2}, "nuclear_stopping": {"Na on Sc": {"energy_in_the_laboratory_eV": 151, "eV_Å²": {"r²SCAN": 197.0, "ZBL": 191.0}}, "Sc on Na": {"energy_in_the_laboratory_eV": 296, "eV_Å²": {"r²SCAN": 385.0, "ZBL": 373.0}}}}, {"energy_eV": 300, "area_Å²": {"r²SCAN": 1.49, "LDA": 1.48, "PBE0": 1.49, "ωB97M-V": 1.49, "MP2": 1.49, "CCSD(T)": 1.49, "ZBL": 1.49, "Kr–C": 1.64, "Molière": 1.93}, "formulas'_errors_in_%_of_r²SCAN's_area": {"ZBL": 0.1, "Kr–C": 10.1, "Molière": 29.6}, "nuclear_stopping": {"Na on Sc": {"energy_in_the_laboratory_eV": 453, "eV_Å²": {"r²SCAN": 303.0, "ZBL": 303.0}}, "Sc on Na": {"energy_in_the_laboratory_eV": 887, "eV_Å²": {"r²SCAN": 593.0, "ZBL": 593.0}}}}, {"energy_eV": 1000, "area_Å²": {"r²SCAN": 0.689, "LDA": 0.686, "PBE0": 0.689, "ωB97M-V": 0.69, "MP2": 0.689, "CCSD(T)": 0.69, "ZBL": 0.666, "Kr–C": 0.729, "Molière": 0.803}, "formulas'_errors_in_%_of_r²SCAN's_area": {"ZBL": -3.5, "Kr–C": 5.7, "Molière": 16.4}, "nuclear_stopping": {"Na on Sc": {"energy_in_the_laboratory_eV": 1511, "eV_Å²": {"r²SCAN": 467.0, "ZBL": 450.0}}, "Sc on Na": {"energy_in_the_laboratory_eV": 2955, "eV_Å²": {"r²SCAN": 912.0, "ZBL": 881.0}}}}, {"energy_eV": 3000, "area_Å²": {"r²SCAN": 0.292, "LDA": 0.291, "PBE0": 0.292, "ωB97M-V": 0.292, "MP2": 0.292, "CCSD(T)": 0.292, "ZBL": 0.282, "Kr–C": 0.302, "Molière": 0.307}, "formulas'_errors_in_%_of_r²SCAN's_area": {"ZBL": -3.6, "Kr–C": 3.5, "Molière": 5.0}, "nuclear_stopping": {"Na on Sc": {"energy_in_the_laboratory_eV": 4534, "eV_Å²": {"r²SCAN": 593.0, "ZBL": 572.0}}, "Sc on Na": {"energy_in_the_laboratory_eV": 8866, "eV_Å²": {"r²SCAN": 1160.0, "ZBL": 1120.0}}}}]}, "electronic_states": {"about": "In r²SCAN. The screening is the energy as a share of the bare nuclei's repulsion. The spin is the excess of electrons with one spin over those with the other, or 2S. Where S² is well over S(S + 1), the determinant mixes several spin states, and its spin needn't be the true ground state's. Other methods' spins are given where their lowest configuration's differs. A dipole is positive if the second atom's end is. The next configuration's energy is over the lowest's, and is given only where one that was run lies within 1 eV. It has to differ in its numbers of σ, π, δ or φ electrons, or of doubly filled orbitals.", "values": [{"distance_Å": 0.125, "screening": 0.43, "electrons": "15 σ, 13 π, 4 δ", "spin": 2, "S²": 2.0, "highest_filled_level_eV": -3.46, "dipole_D": -1.28, "spin_in_other_methods": {"LDA": 0, "PBE0": 0, "ωB97M-V": 0, "MP2": 0, "CCSD(T)": 0}, "next_configuration_eV": 0.13, "starts_tried": 11}, {"distance_Å": 0.15, "screening": 0.377, "electrons": "15 σ, 13 π, 4 δ", "spin": 2, "S²": 2.0, "highest_filled_level_eV": -3.39, "dipole_D": -1.44, "spin_in_other_methods": {"LDA": 0, "ωB97M-V": 0, "CCSD(T)": 0}, "next_configuration_eV": 0.22, "starts_tried": 12}, {"distance_Å": 0.2, "screening": 0.289, "electrons": "16 σ, 12 π, 4 δ", "spin": 0, "S²": 0.63, "highest_filled_level_eV": -2.57, "dipole_D": -0.77, "spin_in_other_methods": {"PBE0": 2, "ωB97M-V": 2, "Hartree–Fock": 2, "MP2": 2, "CCSD(T)": 2}, "next_configuration_eV": 0.12, "starts_tried": 8}, {"distance_Å": 0.25, "screening": 0.226, "electrons": "16 σ, 12 π, 4 δ", "spin": 0, "S²": 0.0, "highest_filled_level_eV": -3.99, "dipole_D": 2.74, "starts_tried": 6}, {"distance_Å": 0.3, "screening": 0.182, "electrons": "16 σ, 12 π, 4 δ", "spin": 0, "S²": 0.0, "highest_filled_level_eV": -4.95, "dipole_D": 2.84, "starts_tried": 5}, {"distance_Å": 0.35, "screening": 0.152, "electrons": "16 σ, 12 π, 4 δ", "spin": 0, "S²": 0.0, "highest_filled_level_eV": -5.1, "dipole_D": 2.92, "starts_tried": 6}, {"distance_Å": 0.4, "screening": 0.127, "electrons": "16 σ, 12 π, 4 δ", "spin": 0, "S²": 0.0, "highest_filled_level_eV": -5.07, "dipole_D": 2.09, "starts_tried": 8}, {"distance_Å": 0.45, "screening": 0.103, "electrons": "17 σ, 12 π, 3 δ", "spin": 2, "S²": 2.01, "highest_filled_level_eV": -4.83, "dipole_D": 0.64, "starts_tried": 15}, {"distance_Å": 0.5, "screening": 0.0837, "electrons": "17 σ, 12 π, 3 δ", "spin": 2, "S²": 2.0, "highest_filled_level_eV": -3.8, "dipole_D": 0.21, "starts_tried": 21}, {"distance_Å": 0.6, "screening": 0.0565, "electrons": "17 σ, 12 π, 3 δ", "spin": 2, "S²": 2.0, "highest_filled_level_eV": -2.72, "dipole_D": 0.82, "spin_in_other_methods": {"Hartree–Fock": 4}, "next_configuration_eV": 0.18, "starts_tried": 19}, {"distance_Å": 0.7, "screening": 0.0402, "electrons": "18 σ, 12 π, 2 δ", "spin": 2, "S²": 2.04, "highest_filled_level_eV": -4.05, "dipole_D": 2.84, "spin_in_other_methods": {"Hartree–Fock": 4}, "next_configuration_eV": 0.26, "starts_tried": 21}, {"distance_Å": 0.8, "screening": 0.0301, "electrons": "18 σ, 12 π, 2 δ", "spin": 2, "S²": 2.09, "highest_filled_level_eV": -4.04, "dipole_D": 2.32, "spin_in_other_methods": {"Hartree–Fock": 4}, "next_configuration_eV": 0.43, "starts_tried": 22}, {"distance_Å": 0.9, "screening": 0.0234, "electrons": "18 σ, 12 π, 2 δ", "spin": 2, "S²": 2.13, "highest_filled_level_eV": -3.8, "dipole_D": 1.81, "next_configuration_eV": 0.71, "starts_tried": 20}, {"distance_Å": 1.0, "screening": 0.018, "electrons": "18 σ, 12 π, 2 δ", "spin": 0, "S²": 1.0, "highest_filled_level_eV": -3.16, "dipole_D": 0.97, "spin_in_other_methods": {"LDA": 2, "PBE0": 2, "ωB97M-V": 2, "Hartree–Fock": 2, "MP2": 2, "CCSD(T)": 2}, "next_configuration_eV": 0.73, "starts_tried": 16}, {"distance_Å": 1.1, "screening": 0.0136, "electrons": "18 σ, 12 π, 2 δ", "spin": 0, "S²": 1.0, "highest_filled_level_eV": -2.73, "dipole_D": 0.62, "spin_in_other_methods": {"LDA": 2, "PBE0": 2, "ωB97M-V": 2, "Hartree–Fock": 2, "MP2": 2, "CCSD(T)": 2}, "next_configuration_eV": 0.58, "starts_tried": 16}, {"distance_Å": 1.2, "screening": 0.0101, "electrons": "18 σ, 12 π, 2 δ", "spin": 0, "S²": 1.01, "highest_filled_level_eV": -2.49, "dipole_D": 0.42, "spin_in_other_methods": {"LDA": 2, "PBE0": 2, "ωB97M-V": 2, "Hartree–Fock": 2, "MP2": 2, "CCSD(T)": 2}, "next_configuration_eV": 0.21, "starts_tried": 18}, {"distance_Å": 1.3, "screening": 0.00748, "electrons": "18 σ, 13 π, 1 δ", "spin": 2, "S²": 2.08, "highest_filled_level_eV": -2.29, "dipole_D": -0.05, "next_configuration_eV": 0.17, "starts_tried": 22}, {"distance_Å": 1.4, "screening": 0.00549, "electrons": "18 σ, 13 π, 1 δ", "spin": 2, "S²": 2.07, "highest_filled_level_eV": -2.57, "dipole_D": 0.33, "next_configuration_eV": 0.09, "starts_tried": 19}, {"distance_Å": 1.5, "screening": 0.00401, "electrons": "18 σ, 14 π", "spin": 2, "S²": 2.02, "highest_filled_level_eV": -2.83, "dipole_D": -0.08, "next_configuration_eV": 0.15, "starts_tried": 18}, {"distance_Å": 1.6, "screening": 0.00294, "electrons": "18 σ, 14 π", "spin": 2, "S²": 2.04, "highest_filled_level_eV": -3.02, "dipole_D": -0.32, "next_configuration_eV": 0.31, "starts_tried": 18}, {"distance_Å": 1.8, "screening": 0.00162, "electrons": "18 σ, 14 π", "spin": 2, "S²": 2.07, "highest_filled_level_eV": -3.2, "dipole_D": -0.86, "next_configuration_eV": 0.45, "starts_tried": 18}, {"distance_Å": 2.0, "screening": 0.000883, "electrons": "18 σ, 14 π", "spin": 2, "S²": 2.1, "highest_filled_level_eV": -3.17, "dipole_D": -1.34, "next_configuration_eV": 0.44, "starts_tried": 18}, {"distance_Å": 2.2, "screening": 0.000415, "electrons": "18 σ, 14 π", "spin": 2, "S²": 2.13, "highest_filled_level_eV": -3.01, "dipole_D": -1.72, "next_configuration_eV": 0.34, "starts_tried": 17}, {"distance_Å": 2.4, "screening": 0.000105, "electrons": "18 σ, 14 π", "spin": 2, "S²": 2.15, "highest_filled_level_eV": -2.82, "dipole_D": -2.03, "next_configuration_eV": 0.22, "starts_tried": 17}, {"distance_Å": 2.6, "screening": -8.79e-05, "electrons": "18 σ, 14 π", "spin": 2, "S²": 2.16, "highest_filled_level_eV": -2.64, "dipole_D": -2.32, "spin_in_other_methods": {"MP2": 0, "CCSD(T)": 0}, "next_configuration_eV": 0.1, "starts_tried": 18}, {"distance_Å": 2.8, "screening": -0.000211, "electrons": "19 σ, 13 π", "spin": 2, "S²": 2.02, "highest_filled_level_eV": -2.64, "dipole_D": -1.54, "next_configuration_eV": 0.03, "starts_tried": 19}]}, "convergence_with_the_basis": [{"distance_Å": 0.25, "r²SCAN_eV": {"double_zeta": 3035.2, "triple_zeta": 3007.9, "quadruple_zeta": 3006.9}, "triple_over_quadruple_in_%": 0.0}, {"distance_Å": 0.6, "r²SCAN_eV": {"double_zeta": 318.4, "triple_zeta": 313.3, "quadruple_zeta": 313.0}, "triple_over_quadruple_in_%": 0.1}, {"distance_Å": 1.2, "r²SCAN_eV": {"double_zeta": 28.63, "triple_zeta": 28.11, "quadruple_zeta": 28.06}, "triple_over_quadruple_in_%": 0.2}, {"distance_Å": 1.8, "r²SCAN_eV": {"double_zeta": 3.009, "triple_zeta": 2.992, "quadruple_zeta": 2.99}, "triple_over_quadruple_in_%": 0.1}], "against_VASP": {"about": "How close VASP's PAW files can come. These are other runs than those above: r²SCAN without spin and with Fermi smearing of 0.3 eV, for the pair and its atoms, so that both codes treat spin and occupations alike. The values are free energies. VASP had its PBE-made files, a cubic box of 11 Å and the stated cutoff. Its error is against PySCF with all electrons, and includes those of its frozen cores, its overlapping spheres, its cutoff and its box, and that of PySCF's basis. The box's reached 3.5% in tests with Cs, at 3 eV. VASP's error is given as a percentage only where the all-electron repulsion is over 3 eV. A null is a run that didn't converge or finish, as VASP's may not where its spheres overlap far.", "values": [{"distance_Å": 0.7, "all_electrons_eV": 191.2, "VASP_eV": {"Na and Sc at 400 eV": -5.818, "Na_pv and Sc_sv at 400 eV": 276.1, "Na_sv_GW and Sc_sv_GW at 900 eV": 293.5}, "error_in_%": {"Na and Sc at 400 eV": -103.0, "Na_pv and Sc_sv at 400 eV": 44.4, "Na_sv_GW and Sc_sv_GW at 900 eV": 53.5}}, {"distance_Å": 0.8, "all_electrons_eV": 125.7, "VASP_eV": {"Na and Sc at 400 eV": -6.312, "Na_pv and Sc_sv at 400 eV": 168.1, "Na_sv_GW and Sc_sv_GW at 900 eV": 182.8}, "error_in_%": {"Na and Sc at 400 eV": -105.0, "Na_pv and Sc_sv at 400 eV": 33.7, "Na_sv_GW and Sc_sv_GW at 900 eV": 45.4}}, {"distance_Å": 0.9, "all_electrons_eV": 86.8, "VASP_eV": {"Na and Sc at 400 eV": -5.604, "Na_pv and Sc_sv at 400 eV": 100.7, "Na_sv_GW and Sc_sv_GW at 900 eV": 113.8}, "error_in_%": {"Na and Sc at 400 eV": -106.5, "Na_pv and Sc_sv at 400 eV": 16.0, "Na_sv_GW and Sc_sv_GW at 900 eV": 31.2}}, {"distance_Å": 1.0, "all_electrons_eV": 60.42, "VASP_eV": {"Na and Sc at 400 eV": -4.083, "Na_pv and Sc_sv at 400 eV": 61.37, "Na_sv_GW and Sc_sv_GW at 900 eV": 70.74}, "error_in_%": {"Na and Sc at 400 eV": -106.8, "Na_pv and Sc_sv at 400 eV": 1.6, "Na_sv_GW and Sc_sv_GW at 900 eV": 17.1}}, {"distance_Å": 1.1, "all_electrons_eV": 41.53, "VASP_eV": {"Na and Sc at 400 eV": -1.991, "Na_pv and Sc_sv at 400 eV": 38.69, "Na_sv_GW and Sc_sv_GW at 900 eV": 45.0}, "error_in_%": {"Na and Sc at 400 eV": -104.8, "Na_pv and Sc_sv at 400 eV": -6.8, "Na_sv_GW and Sc_sv_GW at 900 eV": 8.4}}, {"distance_Å": 1.2, "all_electrons_eV": 28.28, "VASP_eV": {"Na and Sc at 400 eV": 0.255, "Na_pv and Sc_sv at 400 eV": 25.43, "Na_sv_GW and Sc_sv_GW at 900 eV": 29.48}, "error_in_%": {"Na and Sc at 400 eV": -99.1, "Na_pv and Sc_sv at 400 eV": -10.1, "Na_sv_GW and Sc_sv_GW at 900 eV": 4.2}}, {"distance_Å": 1.3, "all_electrons_eV": 19.24, "VASP_eV": {"Na and Sc at 400 eV": 2.111, "Na_pv and Sc_sv at 400 eV": 17.45, "Na_sv_GW and Sc_sv_GW at 900 eV": 19.74}, "error_in_%": {"Na and Sc at 400 eV": -89.0, "Na_pv and Sc_sv at 400 eV": -9.3, "Na_sv_GW and Sc_sv_GW at 900 eV": 2.6}}, {"distance_Å": 1.4, "all_electrons_eV": 13.17, "VASP_eV": {"Na and Sc at 400 eV": 3.196, "Na_pv and Sc_sv at 400 eV": 12.42, "Na_sv_GW and Sc_sv_GW at 900 eV": 13.51}, "error_in_%": {"Na and Sc at 400 eV": -75.7, "Na_pv and Sc_sv at 400 eV": -5.7, "Na_sv_GW and Sc_sv_GW at 900 eV": 2.5}}, {"distance_Å": 1.5, "all_electrons_eV": 9.141, "VASP_eV": {"Na and Sc at 400 eV": 3.469, "Na_pv and Sc_sv at 400 eV": 9.021, "Na_sv_GW and Sc_sv_GW at 900 eV": 9.436}, "error_in_%": {"Na and Sc at 400 eV": -62.1, "Na_pv and Sc_sv at 400 eV": -1.3, "Na_sv_GW and Sc_sv_GW at 900 eV": 3.2}}, {"distance_Å": 1.6, "all_electrons_eV": 6.462, "VASP_eV": {"Na and Sc at 400 eV": 3.217, "Na_pv and Sc_sv at 400 eV": 6.582, "Na_sv_GW and Sc_sv_GW at 900 eV": 6.724}, "error_in_%": {"Na and Sc at 400 eV": -50.2, "Na_pv and Sc_sv at 400 eV": 1.9, "Na_sv_GW and Sc_sv_GW at 900 eV": 4.1}}, {"distance_Å": 1.8, "all_electrons_eV": 3.419, "VASP_eV": {"Na and Sc at 400 eV": 2.329, "Na_pv and Sc_sv at 400 eV": 3.518, "Na_sv_GW and Sc_sv_GW at 900 eV": 3.56}, "error_in_%": {"Na and Sc at 400 eV": -31.9, "Na_pv and Sc_sv at 400 eV": 2.9, "Na_sv_GW and Sc_sv_GW at 900 eV": 4.1}}, {"distance_Å": 2.0, "all_electrons_eV": 1.871, "VASP_eV": {"Na and Sc at 400 eV": 1.481, "Na_pv and Sc_sv at 400 eV": 1.912, "Na_sv_GW and Sc_sv_GW at 900 eV": 1.937}}]}, "run_times": ["a free atom's levels in PySCF, in r²SCAN and then Hartree–Fock, to choose its frozen core, 2 runs (1 atoms): 3 to 15 s each on 16 vCPUs (AMD EPYC).", "all-electron runs of a free atom in PySCF: a search of its configurations in r²SCAN, and then LDA, PBE0, ωB97M-V, Hartree–Fock, MP2 and CCSD(T), 2 runs (1 atoms): 11 to 141 s each on 16 vCPUs (AMD EPYC).", "all-electron runs of the pair at each distance in PySCF: a search of its configurations in r²SCAN, and then LDA, PBE0, ωB97M-V, Hartree–Fock, MP2 and CCSD(T) (2 atoms): 4,803 s on 16 vCPUs (AMD EPYC).", "a search of the pair's configurations, in all-electron Hartree–Fock in PySCF (2 atoms): 762 s on 16 vCPUs (AMD EPYC).", "all-electron runs of a free atom in PySCF, from each high-spin filling of its s and d orbitals: r²SCAN, LDA, PBE0, ωB97M-V, Hartree–Fock, MP2 and CCSD(T) (1 atoms): 102 s on 16 vCPUs (AMD EPYC).", "all-electron r²SCAN single points without spin in PySCF, of the pair and its atoms (2 atoms): 63 s on 16 vCPUs (AMD EPYC)."]}